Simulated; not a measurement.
{"formula": "HfTiSb", "space_group": "P4/nmm", "property": "optical response and colour of a metal", "method": {"name": "r²SCAN", "program": "dft", "known_error": "In our tests on 21 metals, its reflectance near 633 nm missed the measured one by 4 percentage points in the median, but by 19 to 28 in copper, TiN and AuAl₂, and in an earlier test by 38 in VN."}, "notes": ["The spectrum is that of independent particles, without local fields or spin–orbit coupling. The free electrons' damping isn't calculated, but taken as 0.1 eV. The transitions between bands are smeared by 0.1 eV, and their lifetimes, which would smooth peaks and dips, are left out.", "A reflectance is a flat surface's at normal incidence, and the colour is that of its mirror reflection in daylight. They and ε are means over polarisations. The film is free-standing and has that mean ε, and the sunlight is AM1.5G. The sphere is far smaller than the wavelength, and a value for a range is a mean over photon energy.", "The lowest plasmon is taken as the first energy at which ε₁ rises through zero with an ε₂ under 2, or under 5 if that zero is sharp. The strongest peak of energy loss can lie far higher. Over 8 eV ε₁ often grazes zero, so the plasmon can be many eV wide, and another zero could have counted. Its energy hasn't been tested against measurement."], "values": {"unscreened_plasma_energy_of_free_electrons_eV": 3.64, "least_unscreened_plasma_energy_over_polarisations_eV": 2.48, "polarisation_of_plasmon_and_onset": "across c", "lowest_plasmon_eV": 17.6, "interband_onset_eV": null, "reflectance_percent": {"450 nm": 45, "550 nm": 51, "633 nm": 53, "650 nm": 53}, "permittivity_at_633_nm": {"ε1": 2.0, "ε2": 21}, "interband_ε2": {"0.5 eV": 40, "0.75 eV": 31, "1 eV": 28, "1.25 eV": 23, "1.5 eV": 24, "2 eV": 20, "3 eV": 13, "5 eV": 8.8}, "colour_CIELAB": {"L*": 77, "a*": -1, "b*": 6, "C*": 6}, "sunlight_absorbed_by_an_opaque_piece_percent": 46, "daylight_through_a_10_nm_film_percent": 25, "width_of_hyperbolic_range_eV": 0.0, "absorption_of_a_small_sphere_in_water_um2_per_um3": {"400 to 700 nm": 15, "700 to 1350 nm": 5.4}, "mean_interband_ε2_from_800_to_2500_nm": 28}, "structure": {"origin_choice": 2, "cell": {"a": 3.916, "c": 7.859}, "sites": [["Hf", "2c", 0.25, 0.25, 0.3703], ["Ti", "2a", 0.75, 0.25, 0], ["Sb", "2c", 0.25, 0.25, 0.7439]], "relaxed_in": "r²SCAN", "starting_structure": "a calculated one from the Alexandria database"}, "ground_state": {"method": "r²SCAN", "program": "dft", "energy_above_hull_meV_per_atom": 0, "magnetic_order": "none"}, "notes_on_the_results": {"notes": ["The free electrons' plasma energy is 3.64 eV (4.1 across c and 2.5 along c). The plasmon is given for light polarised across c, where the crystal conducts best. That polarisation's ε₁ first rises through zero at 1.04 eV, but with an ε₂ of 26 that is too damped to count as a plasmon. The lowest zero that is sharp, or has little loss, is the plasmon at 17.60 eV.", "Up to 8 eV, the mean ε₂ of the transitions between bands has a local peak of 11 at 6.1 eV. For light polarised across c, the ε₂ of the transitions between bands is already over 1 at 0.3 eV, the lowest energy that is looked at, so no onset is given. A clear window, in which it stays under 1 just above the plasmon, is looked for only where the plasmon lies under 5 eV.", "At 633 nm, by axis, ε is 4.4 + 21i across c and −2.7 + 21i along c. Depending on the polarisation, it reflects 51% across c and 57% along c, a contrast of 5 points by the unrounded values.", "The absorption of a small sphere of it in water has no strong, clear peak between 0.5 and 5 eV, but rises to 44 μm² per μm³ by 5 eV. The sphere's plasmon needs ε₁ near −3.5 and a small ε₂.", "From 1.77 eV to 2.62 eV, ε₁ is negative for one polarisation and positive for another, and that is the widest of several such stretches. But to count as hyperbolic it has to be larger in size than ε₂ in both, and no such range is 0.05 eV wide. Within that stretch it comes nearest at 2.08 eV, where ε is 2.8 + 20i across c and −2.5 + 18i along c."]}, "run_times": {"this_property": ["r²SCAN single point with independent-particle optics (6 atoms, 486 k-points, 110 bands, k·p interpolation between the k-points): 68 s on 4 vCPUs (AMD EPYC)."]}}